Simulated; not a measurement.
{"formula": "C20H24Mo2N2O8", "space_group": "P-1", "property": "relaxed structure and formation energy", "method": {"name": "r²SCAN+rVV10", "program": "dft", "known_error": "On molecular and organic crystals with hydrogen in our tests, none with a Hubbard U, it put 14 formation energies 0.1 eV per atom below their measured enthalpies, and made volumes 5% too small, on average. Its competing phases and elements may have used one too. Put on one zero, their energies agreed within 0.13 meV per atom in nine of ten, but about one magnetic run in fifty ended in another state."}, "notes": ["The hull is built from a list of measured and predicted phases of these elements, in the same method. Most of those were relaxed by a learned potential and then loosely by DFT, which in a few left the potential's cell as it was.", "In our tests the cohesive energies of 22 transition metals missed by 0.4 eV per atom on average, and a compound carries its elements' errors in proportion.", "The formation energy leaves out zero-point energy, which matters with so much hydrogen.", "An organic compound can lie far above the hull and still keep, since its bonds change only over high barriers.", "The groups are judged by their atoms' distances, and leave out bonds to metals.", "A label such as H1 counts that element's sites, in the structure's order.", "The formation energy is relative to N₂ molecules, H₂ molecules, bcc Mo, graphite and O₂ molecules.", "Our list of phases has no other structure of this formula, so none was compared.", "The gap in r²SCAN+rVV10 is typically 20 to 30% too narrow, by our tests."], "structure": {"cell": {"a": 7.73, "b": 8.076, "c": 9.647, "alpha": 74.26, "beta": 71.12, "gamma": 73.58}, "sites": [["N", "2i", 0.0624, 0.2351, 0.2062], ["H", "2i", 0.0607, 0.6585, 0.9669], ["H", "2i", 0.1605, 0.1323, 0.3927], ["H", "2i", 0.0774, 0.6194, 0.1996], ["H", "2i", 0.1091, 0.0414, 0.7074], ["H", "2i", 0.147, 0.7817, 0.4272], ["H", "2i", 0.2278, 0.53, 0.3166], ["H", "2i", 0.1768, 0.2432, 0.6257], ["H", "2i", 0.2926, 0.4673, 0.141], ["H", "2i", 0.3231, 0.0476, 0.5635], ["H", "2i", 0.3762, 0.5562, 0.806], ["H", "2i", 0.4167, 0.3682, 0.4683], ["H", "2i", 0.4802, 0.6719, 0.3841], ["Mo", "2i", 0.3883, 0.0852, 0.0586], ["C", "2i", 0.0376, 0.2032, 0.3538], ["C", "2i", 0.0858, 0.68, 0.8467], ["C", "2i", 0.1335, 0.7468, 0.5465], ["C", "2i", 0.2246, 0.5759, 0.1995], ["C", "2i", 0.2305, 0.1024, 0.6597], ["C", "2i", 0.2618, 0.6238, 0.7558], ["C", "2i", 0.2881, 0.6576, 0.6014], ["C", "2i", 0.3224, 0.7258, 0.1294], ["C", "2i", 0.3305, 0.0716, 0.7765], ["C", "2i", 0.4761, 0.5997, 0.4984], ["O", "2i", 0.2452, 0.8754, 0.1646], ["O", "2i", 0.2523, 0.1484, 0.8871], ["O", "2i", 0.509, 0.0329, 0.236], ["O", "2i", 0.4837, 0.6996, 0.0369]], "relaxed_in": "r²SCAN+rVV10", "before_relaxation": {"source": "a measured one from the Crystallography Open Database", "space_group": "P-1", "cell": {"a": 7.831, "b": 8.539, "c": 9.95, "alpha": 73.41, "beta": 68.89, "gamma": 73.2}, "sites": [["N", "2i", 0.0685, 0.2313, 0.2179], ["H", "2i", 0.045, 0.6578, 0.937], ["H", "2i", 0.1204, 0.1437, 0.4059], ["H", "2i", 0.1269, 0.6128, 0.1579], ["H", "2i", 0.1299, 0.0504, 0.7159], ["H", "2i", 0.1652, 0.7611, 0.4453], ["H", "2i", 0.2123, 0.5585, 0.2887], ["H", "2i", 0.2145, 0.2091, 0.6293], ["H", "2i", 0.3219, 0.4899, 0.1438], ["H", "2i", 0.3239, 0.0334, 0.5932], ["H", "2i", 0.334, 0.5487, 0.7963], ["H", "2i", 0.4249, 0.3925, 0.4657], ["H", "2i", 0.4936, 0.6536, 0.4019], ["Mo", "2i", 0.3818, 0.0748, 0.0602], ["C", "2i", 0.0268, 0.2049, 0.3633], ["C", "2i", 0.0683, 0.6791, 0.8357], ["C", "2i", 0.1447, 0.7379, 0.5464], ["C", "2i", 0.2407, 0.5848, 0.1835], ["C", "2i", 0.2435, 0.0918, 0.6702], ["C", "2i", 0.2441, 0.6146, 0.7515], ["C", "2i", 0.2857, 0.6476, 0.6027], ["C", "2i", 0.3354, 0.7299, 0.1215], ["C", "2i", 0.3398, 0.0648, 0.7821], ["C", "2i", 0.482, 0.5885, 0.501], ["O", "2i", 0.2491, 0.8673, 0.1612], ["O", "2i", 0.2529, 0.133, 0.8932], ["O", "2i", 0.4976, 0.0254, 0.2343], ["O", "2i", 0.4997, 0.7109, 0.0321]]}}, "values": {"formation_energy_eV_per_atom": -0.402, "energy_above_hull_meV_per_atom": 174, "cohesive_energy_eV_per_atom": 4.95, "band_gap_eV": 1.66, "gap_is_direct": true, "least_direct_gap_eV": 1.66, "density_g_per_cm3": 1.9, "volume_Å3_per_atom": 9.57, "magnetic_order": "none", "covalent_groups_of_non_metals_per_formula_unit": {"C12H12N2": 1, "C2H3O2": 4}, "dimensions_of_bonding": 1, "is_polar": false, "nearest_neighbours_Å": {"H–C": 1.08, "C–O": 1.27, "N–C": 1.34, "C–C": 1.39, "Mo–O": 2.09}, "neighbours": {"N": "2 C at 1.34 Å (118° apart) and 1 Mo at 2.59 Å", "H1, H2, H3, H4, H5, H6, H7, H8, H9, H10, H11 and H12": "1 C at 1.08 to 1.09 Å", "Mo": "4 O at 2.09 to 2.13 Å, 1 Mo at 2.10 Å and 1 N at 2.59 Å", "C1 and C2": "1 H at 1.08 to 1.09 Å, 1 N at 1.34 Å and 1 C at 1.39 Å (N–C–C 123°)", "C3 and C6": "1 H at 1.08 to 1.09 Å and 2 C at 1.39 to 1.40 Å (C–C–C 119°)", "C4 and C5": "3 H at 1.09 Å and 1 C at 1.49 to 1.50 Å", "C7": "3 C (1 at 1.39, 1 at 1.40 and 1 at 1.50 Å)", "C8 and C9": "2 O at 1.27 to 1.28 Å (121 to 122° apart) and 1 C at 1.49 to 1.50 Å", "C10": "2 H at 1.09 Å (107° apart) and 2 C at 1.50 and 1.54 Å (C–C–C 112°)", "O1, O2, O3 and O4": "1 C at 1.27 to 1.28 Å and 1 Mo at 2.09 to 2.13 Å (C–O–Mo 117 to 118°)"}, "shortest_distances_of_other_pairs_Å": {"Mo–C": 2.9}, "lowest_mixture_of_other_formulas": [{"formula": "C", "share_of_atoms": 0.304}, {"formula": "CH4", "space_group": "I-43m", "share_of_atoms": 0.268, "formation_energy_eV_per_atom": -0.258, "structure_is_from": "the Materials Project"}, {"formula": "(NH4)2MoO4", "space_group": "P2_1/c", "share_of_atoms": 0.268, "formation_energy_eV_per_atom": -1.036, "structure_is_from": "the Materials Project"}, {"formula": "H2O", "space_group": "R-3", "share_of_atoms": 0.107, "formation_energy_eV_per_atom": -1.067, "structure_is_from": "the Materials Project"}, {"formula": "MoO2", "space_group": "P2_1/c", "share_of_atoms": 0.054, "formation_energy_eV_per_atom": -2.156, "structure_is_from": "the Materials Project"}], "energy_above_that_mixture_meV_per_atom": 174}, "measured": ["Measured at an unlisted temperature: a = 7.831 Å, b = 8.539 Å, c = 9.950 Å, α = 73.41°, β = 68.89° and γ = 73.20° (Mikuriya et al., X-ray Structure Analysis Online, 2013; COD 1551678). The relaxed volume is 7.9% smaller. In the measured cell, the relaxed fractional coordinates put every atom but H within 0.21 Å of its measured place, and every H within 0.46 Å. A measured place of H is often rough, above all where it was found with X-rays, which hardly see H and put it too near the atom that it is bonded to."], "notes_on_the_results": {"notes": ["DFT reaches this structure both by itself and after a learned potential has taken the relaxation's first steps. No distortion of lower symmetry was looked for, except any that an order of spins or orbitals brings, so the crystal may be unstable against one.", "Its volume ends 8% smaller than in the measured structure from which it began. The calculation leaves out thermal and zero-point expansion.", "The strongest bonds, judged by their lengths, form chains, and the shortest contact between those is H–H at 2.22 Å. Between atoms other than H it is N–C at 3.31 Å.", "No moments survive from a start with parallel spins.", "The band gap is direct, at the zone-boundary point k = (0.5, 0, 0.5). The valence bands are as high at the zone-boundary point k = (0, 0.5, 0), to within 0.01 eV. Here k is in the reciprocal axes of the conventional cell."]}, "run_times": {"relaxation_and_ground_state": ["The learned potential PET-MAD, first guess at the structure, which DFT may not use (56 atoms): 48 s on 4 vCPUs (AMD EPYC).", "r²SCAN+rVV10 single point, 2 runs (56 atoms, 18 k-points, spin-polarised): 15 to 24 s each on 16 vCPUs (AMD EPYC).", "r²SCAN+rVV10 relaxation, 4 runs (56 atoms): from 13 s (3×3×3 k-mesh, 2 steps) to 44 s (18 k-points, 15 steps) on 16 vCPUs (AMD EPYC), summing to 1.8 min.", "r²SCAN+rVV10 single point with band energies, 2 runs (56 atoms, 3×3×3 k-mesh): 23 s (bands at 95 k-points) and 23 s (bands at 53 k-points) on 16 vCPUs (AMD EPYC).", "Together these used 54 vCPU-minutes."]}}